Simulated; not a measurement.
{"formula": "KH4F5", "space_group": "I4_1/a", "property": "electric field gradients and quadrupole couplings", "method": {"name": "r²SCAN", "program": "dft", "known_error": "In our tests on 74 crystals, 83 quadrupole couplings of various elements lay typically 10% from the measured ones, and within 25% four times in five, though small ones can be far off."}, "notes": ["The gradients are for atoms at rest. Vzz is the tensor's principal value of largest size. A coupling is the size of eQVzz/h, for the isotope's tabulated quadrupole moment Q (Stone, IAEA, INDC(NDS)-0833, 2021). A site's number counts its element's sites in the structure's order.", "Our tests had no ²H.", "The remaining notes are on the crystal's structure and ground state.", "The gap of a halide in r²SCAN is typically 25 to 35% too narrow, by our tests."], "caution": "The crystal's structure or ground state is in some doubt; see the notes after the results.", "values": {"sites": {"K": {"Vzz_1e21_V_per_m2": -0.26, "asymmetry": 0.0, "Vzz_axis": "along c", "isotope": "39K", "quadrupole_coupling_size_MHz": 0.378, "highest_NQR_line_MHz": 0.189}, "H": {"Vzz_1e21_V_per_m2": 2.86, "asymmetry": 0.01, "isotope": "2H", "quadrupole_coupling_size_MHz": 0.198, "highest_NQR_line_MHz": 0.149}, "F1": {"Vzz_1e21_V_per_m2": -0.52, "asymmetry": 0.0}, "F2": {"Vzz_1e21_V_per_m2": 19.5, "asymmetry": 0.03}}}, "structure": {"origin_choice": 2, "cell": {"a": 6.216, "c": 12.79}, "sites": [["K", "4a", 0, 0.25, 0.125], ["H", "16f", 0.1218, 0.096, 0.6885], ["F", "4b", 0, 0.25, 0.625], ["F", "16f", 0.2045, 0.4927, 0.2714]], "relaxed_in": "r²SCAN", "starting_structure": "a calculated one from the Materials Project"}, "ground_state": {"method": "r²SCAN", "program": "dft", "energy_above_hull_meV_per_atom": 0, "magnetic_order": "none"}, "notes_on_the_results": {"notes": ["The remaining notes are on the crystal's structure and ground state.", "The crystal's relaxation moved far from the starting structure."]}, "run_times": {"this_property": ["r²SCAN single point with electric field gradients (20 atoms, 144 k-points): 10 s on 4 vCPUs (AMD EPYC)."]}}